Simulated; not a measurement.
{"formula": "LaYTe2", "space_group": "R3m", "property": "relaxed structure and formation energy", "method": {"name": "r²SCAN+rVV10", "program": "dft", "known_error": "On compounds with a large volume per atom in our tests, it missed measured formation enthalpies by 0.06 eV per atom and volumes by 1.7% on average. Its competing phases and elements may have used any of our builds. Put on one zero, their energies agreed within 0.13 meV per atom in nine of ten, but about one magnetic run in fifty ended in another state."}, "notes": ["A learned potential took the relaxation's first steps, and DFT finished it. No distortion of lower symmetry was looked for, except any that an order of spins or orbitals brings, so the crystal may be unstable against one.", "The values with spin–orbit coupling rest on a further run, with no atom moved. All the others leave it out.", "The hull is built from a list of measured and predicted phases of these elements, in the same method. Most of those were relaxed by a learned potential and then loosely by DFT, which in a few left the potential's cell as it was.", "In our tests the cohesive energies of 22 transition metals missed by 0.4 eV per atom on average, and a compound carries its elements' errors in proportion.", "The states at the Fermi level are averaged over about 0.1 eV.", "A label such as Te1 counts that element's sites, in the structure's order.", "The formation energy is relative to double hcp La, hcp Y (ferromagnetic in r²SCAN+rVV10, unlike the real metal; the moments lower that metal by about 40 meV per Y atom) and trigonal Te."], "structure": {"cell": {"a": 4.331, "c": 23.245}, "sites": [["La", "3a", 0, 0, 0], ["Y", "3a", 0, 0, 0.1745], ["Te", "3a", 0, 0, 0.5808], ["Te", "3a", 0, 0, 0.7599]], "relaxed_in": "r²SCAN+rVV10", "before_relaxation": {"source": "a calculated one from the Alexandria database", "space_group": "R3m", "cell": {"a": 4.347, "c": 23.323}, "sites": [["La", "3a", 0, 0, 0], ["Y", "3a", 0, 0, 0.1743], ["Te", "3a", 0, 0, 0.5813], ["Te", "3a", 0, 0, 0.7593]]}}, "values": {"formation_energy_eV_per_atom": -1.696, "energy_above_hull_meV_per_atom": 14, "cohesive_energy_eV_per_atom": 5.09, "band_gap_eV": 0.0, "states_at_fermi_level_per_eV_per_atom": 0.36, "unenhanced_sommerfeld_coefficient_mJ_per_K2_per_mol_of_atoms": 0.86, "density_g_per_cm3": 6.37, "volume_Å3_per_atom": 31.47, "magnetic_order": "none", "formation_energy_with_spin_orbit_eV_per_atom": -1.688, "band_gap_with_spin_orbit_eV": 0.0, "states_at_fermi_level_with_spin_orbit_per_eV_per_atom": 0.36, "dimensions_of_bonding": 3, "is_polar": true, "nearest_neighbours_Å": {"Y–Te": 3.02, "La–Te": 3.2}, "neighbours": {"La": "6 Te (3 at 3.20 and 3 at 3.31 Å) [LaTe₆ trigonal prism]", "Y": "6 Te (3 at 3.02 and 3 at 3.13 Å) [YTe₆ octahedron]", "Te1": "3 Y at 3.02 Å and 3 La at 3.20 Å", "Te2": "3 Y at 3.13 Å and 3 La at 3.31 Å"}, "lowest_mixture_of_other_formulas": [{"formula": "LaTe", "space_group": "Fm-3m", "share_of_atoms": 0.5, "formation_energy_eV_per_atom": -1.842, "structure_is_from": "the Materials Project"}, {"formula": "YTe", "space_group": "P6_3/mmc", "share_of_atoms": 0.5, "formation_energy_eV_per_atom": -1.578, "structure_is_by_analogy": true}], "energy_above_that_mixture_meV_per_atom": 14}, "notes_on_the_results": {"notes": ["Through its 6 Te, La shares a face with 1 Y, edges with 6 La and 3 Y, and corners with 9 Y. Through its 6 Te, Y shares a face with 1 La, edges with 3 La and 6 Y, and corners with 9 La.", "The YTe in the mixture lies 35 meV per atom below a measured form, which is in space group Fm-3m (COD 9008769).", "Another structure of this formula, one from Alexandria in space group R-3m, lies 3 meV per atom below the crystal, which counts as a tie, and has nearly the same volume.", "No lower state came from starting with parallel or opposed spins."]}, "run_times": {"relaxation_and_ground_state": ["The learned potential PET-MAD, first guess at the structure, which DFT may not use (4 atoms): 14 s on 4 vCPUs (AMD EPYC).", "r²SCAN+rVV10 single point, 6 runs: from 9 s (4 atoms, 256 k-points, light settings) to 29 s (8 atoms, 128 k-points, spin-polarised, light settings) on 4 vCPUs (AMD EPYC), summing to 1.7 min.", "r²SCAN+rVV10 single point, 2 runs (8 atoms, 128 k-points, spin-polarised, light settings): 14 to 28 s each on 16 vCPUs (AMD EPYC).", "r²SCAN+rVV10 relaxation (4 atoms, 338 k-points, 5 steps): 24 s on 4 vCPUs (AMD EPYC).", "r²SCAN+rVV10 relaxation (4 atoms, 2,025 k-points, 4 steps): 19 s on 16 vCPUs (AMD EPYC).", "r²SCAN+rVV10 single point with band energies (4 atoms, 392 k-points, bands at 180 k-points): 22 s on 4 vCPUs (AMD EPYC).", "r²SCAN+rVV10 single point with density of states (4 atoms, 1,323 k-points): 9 s on 16 vCPUs (AMD EPYC).", "r²SCAN+rVV10+SOC single point with density of states (4 atoms, 1,323 k-points): 30 s on 16 vCPUs (AMD EPYC).", "Together these used 37 vCPU-minutes."]}}